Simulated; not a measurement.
{"formula": "Sr3FeRhO7", "space_group": "I4mm", "property": "plasma frequency and Fermi velocity", "method": {"name": "r²SCAN+U (U = 2.5 eV on Fe)", "program": "The DFT code and BoltzTraP2 26.3.1", "known_error": "In our tests on 28 metals, its plasma frequencies missed the measured ones by 13% in the median and were mostly too high, most of all in the magnets Fe and FeSn, at 1.7 and 2.6 times the measured."}, "notes": ["BoltzTraP2 interpolated the bands from 480 irreducible k-points. The sums over the Fermi surface are at 300 K, without spin–orbit coupling. The plasma frequency is Drude's, unscreened. All electrons are taken to have one mean free path λ, which isn't calculated. Correlations that make electrons heavier are left out.", "These figures depend on the U, and this method can leave a real Mott insulator metallic.", "These are the figures of the magnetic order that is given, and can change much with that order.", "The remaining notes are on the crystal's structure and ground state.", "r²SCAN+U can choose the wrong magnetic order, or give one to a crystal that really has none."], "caution": "Some of these results are doubtful; see the notes after them.", "structure": {"cell": {"a": 3.863, "c": 20.643}, "sites": [["Sr", "2a", 0, 0, 0], ["Sr", "2a", 0, 0, 0.1782], ["Sr", "2a", 0, 0, 0.3703], ["Fe", "2a", 0, 0, 0.5841], ["Rh", "2a", 0, 0, 0.7803], ["O", "2a", 0, 0, 0.4884], ["O", "2a", 0, 0, 0.6839], ["O", "2a", 0, 0, 0.8792], ["O", "4b", 0, 0.5, 0.0871], ["O", "4b", 0, 0.5, 0.2811]], "relaxed_in": "r²SCAN+U (U = 2.5 eV on Fe)", "starting_structure": "a calculated one, made by putting other elements into a structure from the Materials Project or the Crystallography Open Database and relaxing it with the learned potential PET-OMat"}, "values": {"plasma_frequency_eV": 2.45, "rms_fermi_velocity_1e5_m_per_s": 3.79, "resistivity_times_mean_free_path_1e-16_ohm_m2": 32.6, "lowest_plasma_frequency_eV": 0.04, "highest_plasma_frequency_eV": 3.0, "resistivity_times_mean_free_path_along_best_axis_1e-16_ohm_m2": 21.7, "resistivity_times_mean_free_path_along_worst_axis_1e-16_ohm_m2": null}, "ground_state": {"method": "r²SCAN+U", "program": "dft", "energy_above_hull_meV_per_atom": 21, "magnetic_order": "antiferromagnetic", "kind_of_order_is_decided_in_this_method": false}, "notes_on_the_results": {"notes": ["The plasma frequency is 3.00 eV in the ab plane and 0.04 along c, with a root mean square of 2.45. On their own k-mesh, these sums have 0.21 states per eV and atom at the Fermi level.", "The resistivity times λ is 21.7 × 10⁻¹⁶ Ω m² in the ab plane and 94000 along c, with a harmonic mean of 32.6. A product of over 999 isn't given as a value, since it is only rough, and the k-mesh's noise can make it far too low.", "A plasma frequency under 0.2 eV may be mostly the k-mesh's noise.", "The remaining notes are on the crystal's structure and ground state.", "The magnetic order is undecided, since the lowest states are too close to rank with confidence.", "The crystal comes out as a metal with its U, which suits insulators: a U favours moments, and an order of charges or orbitals that would open a gap can be missed.", "The ground state leaves out spin–orbit coupling, which is strong on Rh, and can change or remove the moments, and with them the order and any gap."]}, "run_times": {"this_property": ["r²SCAN+U single point with band energies, 7 runs (24 atoms, 392 k-points, spin-polarised): from 52 s (bands at 44 k-points) to 3.3 min (bands at 480 k-points) on 16 vCPUs (AMD EPYC), summing to 16 min.", "BoltzTraP2, band interpolation and Boltzmann transport, 4 runs (24 atoms, 20 bands): from 6 s (44 irreducible k-points) to 8 s (480 irreducible k-points) on 4 vCPUs (AMD EPYC), summing to 27 s.", "Together these used 4.3 vCPU-hours."]}}